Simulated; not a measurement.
{"formula": "Na2Rh2ZrO6", "space_group": "C2/m", "property": "effective masses", "method": {"name": "r²SCAN without spin–orbit coupling or phonons, as the bare bands' conductivity masses, averaged over each edge's carriers at 300 K", "program": "The DFT code and BoltzTraP2 26.3.1"}, "notes": ["A carrier's mass is the harmonic mean over directions.", "The distance to the next band is the least at one k-point, among the states within 0.1 eV of the edge.", "Coordinates of k are in the reciprocal axes of the conventional cell.", "The remaining notes are on the crystal's structure and ground state.", "In our tests on compounds of Rh, Ir, Pd, Pt or Au with oxygen or a halogen, the gap in r²SCAN was typically 30 to 50% narrower than HSE06's, which may itself be too wide."], "caution": "Some of these results are doubtful; see the notes after them.", "structure": {"cell": {"a": 5.239, "b": 9.29, "c": 5.856, "beta": 109.57}, "sites": [["Na", "4g", 0, 0.1721, 0], ["Rh", "4h", 0, 0.3351, 0.5], ["Zr", "2c", 0, 0, 0.5], ["O", "4i", 0.2615, 0, 0.2946], ["O", "8j", 0.2389, 0.1726, 0.6998]], "relaxed_in": "r²SCAN", "starting_structure": "a calculated one from the Alexandria database"}, "values": {"electron_mass_mₑ": 2.1, "electron_masses_by_direction_mₑ": {"along b": 1.6, "at 13° from [10−1]": 1.6, "at 6° from [101]": 4.8}, "electron_density_of_states_mass_mₑ": 4.2, "effective_density_of_conduction_states_at_300_K_per_cm3": 2.1e+20, "conduction_bottom_at": "near k = (0.55, 0, −0.49)", "distance_to_the_next_conduction_band_eV": 0.2, "hole_mass_mₑ": 6.7, "hole_masses_by_direction_mₑ": {"at 6° from the normal to the bc plane": 5.0, "along b": 7.4, "at 6° from c": 8.8}, "hole_density_of_states_mass_mₑ": 6.3, "effective_density_of_valence_states_at_300_K_per_cm3": 3.9e+20, "valence_top_at": "zone-boundary point k = (0, 1, 0.5)", "distance_to_the_next_valence_band_eV": 0.11}, "ground_state": {"method": "r²SCAN", "program": "dft", "energy_above_hull_meV_per_atom": 74, "magnetic_order": "none"}, "notes_on_the_results": {"notes": ["The gap of these bands, 1.95 eV, is well under HSE06's with spin–orbit coupling, 3.52, but HSE06 can overstate the gaps of such compounds, so either may be the nearer."], "on_the_method": {"known_error": "We have no test on bands as narrow as its holes', whose masses depend strongly on the functional, and whose real carriers often hop as small polarons."}}, "run_times": {"this_property": ["r²SCAN single point with band energies, 3 runs (11 atoms, 80 k-points): from 10 s (bands at 1 k-point) to 29 s (bands at 101 k-points) on 4 vCPUs (Intel Xeon), summing to 57 s.", "r²SCAN single point with band energies, 3 runs (11 atoms, 80 k-points): from 6 s (bands at 320 k-points) to 12 s (bands at 288 k-points) on 16 vCPUs, summing to 26 s.", "BoltzTraP2, band interpolation and Boltzmann transport (11 atoms, 5 bands, 478 irreducible k-points): 9 s on 4 vCPUs (AMD EPYC).", "Together these used 11 vCPU-minutes."]}}